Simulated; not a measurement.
{"formula": "Pt5In3", "space_group": "Cmmm", "property": "optical response and colour of a metal", "method": {"name": "r²SCAN", "program": "dft", "known_error": "In our tests on 21 metals, its reflectance near 633 nm missed the measured one by 4 percentage points in the median, but by 19 to 28 in copper, TiN and AuAl₂, and in an earlier test by 38 in VN."}, "notes": ["The spectrum is that of independent particles, without local fields or spin–orbit coupling. The free electrons' damping isn't calculated, but taken as 0.1 eV. The transitions between bands are smeared by 0.1 eV, and their lifetimes, which would smooth peaks and dips, are left out.", "A reflectance is a flat surface's at normal incidence, and the colour is that of its mirror reflection in daylight. They and ε are means over polarisations. The film is free-standing and has that mean ε, and the sunlight is AM1.5G. The sphere is far smaller than the wavelength, and a value for a range is a mean over photon energy. The dip is the lowest clear local minimum from 390 to 750 nm, and its place is only rough.", "The lowest plasmon is taken as the first energy at which ε₁ rises through zero with an ε₂ under 2, or under 5 if that zero is sharp."], "caution": "The crystal's structure or ground state is in some doubt; see the notes after the results.", "values": {"unscreened_plasma_energy_of_free_electrons_eV": 4.83, "least_unscreened_plasma_energy_over_polarisations_eV": 3.54, "polarisation_of_plasmon_and_onset": "along a", "lowest_plasmon_eV": null, "interband_onset_eV": null, "reflectance_percent": {"450 nm": 55, "550 nm": 60, "633 nm": 57, "650 nm": 57}, "permittivity_at_633_nm": {"ε1": 0.76, "ε2": 26}, "dip_in_reflectance": {"wavelength_nm": 700, "reflectance_percent": 56}, "interband_ε2": {"0.5 eV": 25, "0.75 eV": 26, "1 eV": 33, "1.25 eV": 31, "1.5 eV": 27, "2 eV": 26, "3 eV": 11, "5 eV": 7.0}, "colour_CIELAB": {"L*": 81, "a*": -3, "b*": 4, "C*": 5}, "sunlight_absorbed_by_an_opaque_piece_percent": 41, "daylight_through_a_10_nm_film_percent": 18, "width_of_hyperbolic_range_eV": 0.0, "absorption_of_a_small_sphere_in_water_um2_per_um3": {"400 to 700 nm": 16, "700 to 1350 nm": 4.6}, "mean_interband_ε2_from_800_to_2500_nm": 29}, "structure": {"cell": {"a": 7.848, "b": 8.245, "c": 4.175}, "sites": [["Pt", "2a", 0, 0, 0], ["Pt", "4e", 0.25, 0.25, 0], ["Pt", "4h", 0.2758, 0, 0.5], ["In", "2b", 0.5, 0, 0], ["In", "4j", 0, 0.2193, 0.5]], "relaxed_in": "r²SCAN", "starting_structure": "a calculated one from the Alexandria database"}, "ground_state": {"method": "r²SCAN", "program": "dft", "energy_above_hull_meV_per_atom": 52, "magnetic_order": "none"}, "notes_on_the_results": {"notes": ["The free electrons' plasma energy is 4.83 eV (5.6 along a, 3.5 along b and 5.1 along c). The plasmon is given for light polarised along a, where the crystal conducts best. That polarisation's ε₁ first rises through zero at 1.52 eV, but with an ε₂ of 25 that is too damped to count as a plasmon. That polarisation has no plasmon up to 24 eV.", "Up to 8 eV, the mean ε₂ of the transitions between bands has a local peak of 33 at 1.0 eV. For light polarised along a, the ε₂ of the transitions between bands is already over 1 at 0.3 eV, the lowest energy that is looked at, so no onset is given.", "At 633 nm, by axis, ε is −2.2 + 25i along a, 4.5 + 30i along b and 0.00 + 23i along c. Depending on the polarisation, it reflects 59% along a, 58% along b and 56% along c, a contrast of 3 points.", "The absorption of a small sphere of it in water has no strong, clear peak between 0.5 and 5 eV, but rises to 53 μm² per μm³ by 5 eV. The sphere's plasmon needs ε₁ near −3.5 and a small ε₂.", "From 0.61 eV to 1.74 eV, ε₁ is negative for one polarisation and positive for another, and that is the widest of several such stretches. But to count as hyperbolic it has to be larger in size than ε₂ in both, and no such range is 0.05 eV wide. Within that stretch it comes nearest at 0.71 eV, where ε is −30 + 37i along a, 13 + 17i along b and −10 + 36i along c.", "The remaining notes are on the crystal's structure and ground state.", "Learned potentials relaxed some other structures of this formula and put them higher, and DFT didn't calculate them, so one may still be lower."]}, "run_times": {"this_property": ["r²SCAN single point with independent-particle optics (8 atoms, 448 k-points, 112-point k-mesh for the optics, 132 bands, k·p interpolation between the k-points): 73 s on 4 vCPUs (AMD EPYC)."]}}